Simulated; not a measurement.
{"formula": "NiMoO4", "space_group": "P2/c", "property": "surface energy and band edges", "of": {"face": "(1 1 1)", "termination": "O, with O at 0.82 Å and O at 1.29 Å beneath it as cut"}, "method": {"name": "r²SCAN+U (U = 2.4 eV on Ni and 2.7 eV on Mo) on a slab", "program": "dft", "known_error": "Magnets with a gap are untested, and on ten faces of other crystals ionisation energies were on average 0.8 eV too low in r²SCAN and 0.4 eV off in HSE06, and up to 1.7 and 1.1 too low. No slab in those tests had a U."}, "notes": ["The slab was started in the crystal's magnetic order, and no other was tried at the face.", "The moments are sizes, for each element's outermost atoms, however deep those lie. Each is within a sphere whose radius is about 0.4 of its atom's shortest bond, so a change in that bond at the face changes the value by that alone.", "The cut isn't flat, but goes round some atoms.", "The cut breaks 13.5 Ni–O (2.04 to 2.09 Å) and 4.5 Mo–O (2.16 Å) bonds per nm², for the two new faces together.", "With a U, the d or f electrons at a face may have several states, and no other was sought.", "The slab is bare and stoichiometric. A learned potential (PET-OMat) chose its cut and starting positions, from which r²SCAN+U relaxed it, with its middle held. A reconstruction may have been missed.", "The remaining notes are on the crystal's structure and ground state.", "In our tests on oxides of divalent Mn or Ni, the gap in r²SCAN with a U was mostly too narrow, by up to 1.8 eV.", "r²SCAN+U can choose the wrong magnetic order, or give one to a crystal that really has none."], "caution": "Some of these results are doubtful; see the notes after them.", "values": {"surface_energy_J_per_m2": 0.75, "ionisation_energy_eV": 7.83, "electron_affinity_eV": 5.37, "gap_at_face_eV": 2.46, "tensile_surface_stress_averaged_over_directions_N_per_m": 0.9, "outer_atoms_move_out_from_slab_middle_A": {"O": -0.48}, "moment_within_spheres_of_topmost_atoms_μB": {"Ni": 1.64}, "their_moment_within_spheres_in_the_crystal_μB": {"Ni": 1.69}}, "structure": {"cell": {"a": 4.603, "b": 5.687, "c": 4.871, "beta": 90.78}, "sites": [["Ni", "2e", 0, 0.161, 0.25], ["Mo", "2f", 0.5, 0.6862, 0.25], ["O", "4g", 0.2425, 0.1219, 0.9055], ["O", "4g", 0.2798, 0.3922, 0.4341]], "relaxed_in": "r²SCAN+U (U = 2.4 eV on Ni and 2.7 eV on Mo)", "starting_structure": "a calculated one from the Materials Project", "slab": {"atoms": 144, "thickness_A": 17.2, "surface_cell": {"a": 7.49, "b": 11.92, "gamma": 95.1}}}, "ground_state": {"method": "r²SCAN+U", "program": "dft", "energy_above_hull_meV_per_atom": 0, "magnetic_order": "antiferromagnetic"}, "notes_on_the_results": {"notes": ["Relaxing moves O atoms by up to 1.3 Å, so the values are of a face that has rearranged, and may no longer end as it was cut.", "A calculation of the band edges in HSE06 failed.", "Another cut of this face gives 0.75 J/m²."]}, "run_times": {"this_property": ["The learned potential PET-OMat, first guess at the structure, which DFT may not use (24 atoms): 13 s on 4 vCPUs (Intel Xeon).", "The learned potential PET-OMat, screening and relaxations of candidate slabs, 4 runs: from 61 s (at most 96 atoms, 1 face) to 6.9 min (at most 200 atoms, 4 faces) on 16 vCPUs, summing to 17 min.", "r²SCAN+U relaxation in a fixed cell, 6 runs (spin-polarised, cell with vacuum): from 3.3 min (72 atoms, 8 k-points, 3 steps) to 35 min (96 atoms, 6 k-points, 5 steps) on 16 vCPUs, summing to 1.9 h.", "r²SCAN+U relaxation in a fixed cell, 2 runs (144 atoms, 6 k-points, spin-polarised, cell with vacuum, 4 steps): 7.2 to 18 min each on 32 vCPUs.", "r²SCAN+U single point, 12 runs (spin-polarised): from 19 s (24 atoms, 75 k-points) to 13 min (96 atoms, 6 k-points, cell with vacuum) on 16 vCPUs, summing to 58 min.", "r²SCAN+U single point, 3 runs (spin-polarised, cell with vacuum): from 6.0 min (120 atoms, 12 k-points) to 11 min (144 atoms, 6 k-points) on 32 vCPUs, summing to 25 min.", "r²SCAN+U single point with band energies (72 atoms, 15 k-points, bands at 22 k-points, spin-polarised, cell with vacuum): 17 min on 16 vCPUs (Intel Xeon).", "r²SCAN+U single point with band energies (24 atoms, 30 k-points, bands at 1 k-point, spin-polarised): 46 s on 4 vCPUs (Intel Xeon).", "r²SCAN+U single point with band energies, 3 runs (spin-polarised, cell with vacuum): from 11 min (144 atoms, 6 k-points, bands at 17 k-points) to 16 min (120 atoms, 12 k-points, bands at 22 k-points) on 32 vCPUs, summing to 39 min.", "HSE06 single point with band energies (24 atoms, 30 k-points, bands at 6 k-points, spin-polarised): 4.0 min on 16 vCPUs (AMD EPYC).", "HSE06 single point (48 atoms, 6 k-points, spin-polarised, cell with vacuum): 32 min on 16 vCPUs (Intel Xeon).", "HSE06 single point, unfinished (72 atoms, 6 k-points, spin-polarised, cell with vacuum): 7.5 h on 16 vCPUs (Intel Xeon).", "HSE06 single point, unfinished, 2 runs (96 atoms, 4 k-points, spin-polarised, cell with vacuum): 5.0 h each on 32 vCPUs.", "Together these used 552 vCPU-hours.", "These runs were for 4 cuts of its faces together."]}}